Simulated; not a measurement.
{"formula": "Hf5Fe6Al", "space_group": "Immm", "property": "orbital make-up of the electronic states", "method": {"name": "r²SCAN, with Löwdin's projections of the states", "program": "our DFT code", "known_error": "In our tests on 61 crystals, our DFT code and VASP agreed within 0.05 eV on a centre and 1 point on a share nine times in ten, but another choice of orbitals often changes a share by 10 to 60% of itself, and typically moves a centre by 0.1 eV, or by 0.3 for an early metal's d and 0.7 for a metal's p."}, "notes": ["Our DFT code projects the states on free atoms' orbitals, made orthogonal by Löwdin's method, and our own script averages over energy, so counts and shares are approximate.", "A shell's centre is the mean energy of the middle 80% of its filled states, over all its element's atoms, and its marks are the means around their 10% and 90% points. Its count includes its share of the bonds, so a formally empty shell has one too.", "Energies are from the Fermi level, and states are counted down to −12 eV, or −17 for Hf 5d and Al 3p. A shell may have gaps between its marks, so its centre is a mean and needn't be a level. Weight in a distant band can pull a mark far out, and the centre too.", "Densities of states are of both spins, and are converged to about 5%, except beside narrow peaks and in dips. Those at the Fermi level are averaged over about 0.1 eV, so beside a steep edge they take in its tail.", "The rest of the states lies in shells that aren't named, such as most elements' outer s, or in no orbital, as between the atoms. Most metals' empty p shells aren't projected on, so their neighbours' counts and shares take in part of that weight.", "These states are calculated without spin–orbit coupling, which would split Hf 5d.", "The remaining notes are on the crystal's structure and ground state.", "r²SCAN puts the magnetic metals Cr, Fe and Co too low in energy beside many of their compounds, so one that has been made can seem unstable, most of all where that element is among its competing phases."], "values": {"filled_shells": {"Hf 5d": {"electrons_per_atom": 3.2, "centre_eV": -2.31, "lower_mark_eV": -4.1, "upper_mark_eV": -0.9}, "Fe 3d": {"electrons_per_atom": 7.0, "centre_eV": -1.4, "lower_mark_eV": -2.9, "upper_mark_eV": -0.5}, "Al 3p": {"electrons_per_atom": 2.4, "centre_eV": -3.1, "lower_mark_eV": -5.4, "upper_mark_eV": -1.0}}, "states_at_the_fermi_level_per_eV_per_atom": 0.23, "mean_states_per_eV_per_atom_in_ranges_from_the_fermi_level": {"−1.5 to 0 eV": 1.73, "−0.3 to 0 eV": 0.38, "0 to 0.3 eV": 0.17, "0 to 1.5 eV": 0.58}, "shares_at_the_fermi_level_percent": {"Fe 3d": 47, "Hf 5d": 18, "Al 3p": 7, "the rest": 27}, "states_at_the_fermi_level_per_eV_per_atom_of_its_element": {"Hf 5d": 0.1, "Fe 3d": 0.21, "Al 3p": 0.2}}, "structure": {"cell": {"a": 4.341, "b": 6.168, "c": 13.073}, "sites": [["Hf", "2a", 0, 0, 0], ["Hf", "4i", 0, 0, 0.3417], ["Hf", "4j", 0.5, 0, 0.169], ["Fe", "4h", 0, 0.2523, 0.5], ["Fe", "8l", 0, 0.2499, 0.1663], ["Al", "2d", 0.5, 0, 0.5]], "relaxed_in": "r²SCAN", "starting_structure": "a guess, made by putting other elements into a known structure and scaling its cell"}, "ground_state": {"method": "r²SCAN", "program": "our DFT code", "energy_above_hull_meV_per_atom": 143, "magnetic_order": "none"}, "notes_on_the_results": {"notes": ["Within 1.5 eV of the Fermi level the density of states, per eV and atom and averaged over about 0.1 eV, is highest (2.65) at −1.00 eV. It stays above half of that from −1.98 to −0.38 eV, which reaches beyond those 1.5 eV. Within 1.5 eV of the Fermi level it is lowest (0.065) at +0.60 eV."]}, "run_times": {"this_property": ["Our DFT code, r²SCAN single point with density of states (12 atoms, 9×9×9 k-mesh, 16×16×16 k-mesh for the density of states): 2.1 min on 16 vCPUs (Intel Xeon)."]}}